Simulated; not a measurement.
{"formula": "FeNbO4", "space_group": "C2/m", "property": "pair of antisites", "of": {"defect": "Fe and Nb on each other's sites", "charge": 0}, "method": {"name": "r²SCAN+U (U = 2.5 eV on Fe) supercell, relaxed in a fixed cell", "program": "dft", "known_error": "It wasn't checked against measurement; in our tests larger cells changed it by up to 0.52 eV, and may change it by more where the two atoms aren't neighbours or leave their sites."}, "notes": ["Two nearby atoms of unlike elements, from among Fe and Nb, were exchanged in an antiferromagnetic supercell of 96 atoms that repeats every 10.2 Å, and all atoms were relaxed in the fixed cell.", "Only the neutral defect was calculated, though in a crystal with a gap a charged one may cost less.", "The remaining notes are on the crystal's structure and ground state.", "In our tests on oxides, the gap in r²SCAN with a U missed measured ones by 0.5 eV on average, and was about as often too wide as too narrow.", "r²SCAN+U can choose the wrong magnetic order, or give one to a crystal that really has none."], "caution": "Some of these results are doubtful; see the notes after them.", "values": {"energy_to_exchange_two_nearby_atoms_eV": 1.22}, "structure": {"cell": {"a": 12.549, "b": 3.838, "c": 6.694, "beta": 107.55}, "sites": [["Fe", "4i", 0.1985, 0, 0.3103], ["Nb", "4i", 0.1032, 0, 0.7279], ["O", "4i", 0.054, 0, 0.3657], ["O", "4i", 0.137, 0, 0.0091], ["O", "4i", 0.2568, 0, 0.6472], ["O", "4i", 0.3651, 0, 0.2988]], "relaxed_in": "r²SCAN+U (U = 2.5 eV on Fe)", "starting_structure": "a calculated one from the Materials Project"}, "ground_state": {"method": "r²SCAN+U", "program": "dft", "energy_above_hull_meV_per_atom": 0, "magnetic_order": "antiferromagnetic"}, "notes_on_the_results": {"notes": ["The cheapest pair is Fe–Nb (3.21 Å), whose exchange takes 1.22 eV.", "The mean distance to the atoms that were nearest to each site goes from 2.02 to 2.00 Å with Nb on Fe's site (6 O, which end at 1.87 to 2.21 Å) and from 1.91 to 1.94 Å with Fe on Nb's site (4 O, which end at 1.79 to 2.07 Å).", "The exchanged atoms' moments: Fe +3.7 μB, against −3.9 on its own site. Each is counted in a sphere whose size follows the atom's shortest bond, so part of a change can come from that. It has a net moment of 10.00 μB. The crystal's gap in r²SCAN+U is 2.71 eV, and the swap leaves 1.0 electrons in it, about 0.3 eV above the valence band.", "With a U, electrons can settle in several states. Those beside the swap weren't fully searched, and no start moved an electron between atoms, so a lower state may have been missed.", "A learned potential (PET-OMat) gave DFT its first guesses, and found no other low minimum by pushing the atoms around this pair, leaving aside any in which it goes back. Also relaxed: Fe–Nb (3.36 Å), 0.07 eV higher."]}, "run_times": {"this_property": ["The learned potential PET-OMat, relaxations of a supercell with an antisite pair (96 atoms, 2 defect positions): 76 s on 16 vCPUs (Intel Xeon).", "r²SCAN+U relaxation in a fixed cell, 5 runs (96 atoms, 6 k-points, spin-polarised): from 49 s to 71 s (both of those: 6 steps) on 16 vCPUs (AMD EPYC), summing to 4.6 min.", "r²SCAN+U single point, 10 runs (spin-polarised): from 5 s (24 atoms, 24 k-points) to 3.7 min (96 atoms, 18 k-points) on 16 vCPUs, summing to 11 min.", "Together these used 4.5 vCPU-hours.", "Its runs, timed or not, include those on the perfect crystal."]}}